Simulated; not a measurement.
{"formula": "Gd4GaSbS9", "space_group": "Aea2", "property": "the band gap in LAK, TASK, mTASK or HLE17, semilocal stand-ins for a hybrid", "method": {"name": "a meta-GGA made for gaps, starting from the crystal as relaxed in r²SCAN", "program": "VASP 6.6.1", "settings": {"functional": "HLE17"}, "run_in": "HLE17", "in_general": "Each meta-GGA is self-consistent on the ground state's structure and magnetic order, without spin–orbit coupling. Against measured gaps, our mean signed errors for s–p semiconductors and for insulators over 4.5 eV were: TASK +0.1 and −0.5 eV, mTASK +0.4 and +0.5, LAK −0.2 and −2.4, HLE17 −0.3 and −1.7, and r²SCAN −0.6 and −2.5. All were low for oxides with empty d shells, and TASK averaged −0.7 in oxides and fluorides. VASP gives the levels, and our own scripts find the band edges. Any check in GPAW calls Libxc through a wrapper of our own for LAK and HLE17, and makes some of its PAW files afresh.", "caveats": ["In an insulator, potentials of this kind put the f levels of Gd too near the Fermi level. So a real gap that involves them usually comes out too small, and is often missing where the shell holds electrons.", "HLE17's authors scaled its exchange and correlation empirically, partly to match semiconductors' measured band gaps, and this crystal may have been among those used."]}, "notes": ["In an insulator, potentials of this kind put the f levels of Gd too near the Fermi level. So a real gap that involves them usually comes out too small, and is often missing where the shell holds electrons."], "values": {"band_gap_in_HLE17_in_eV": 0.73, "excess_of_the_least_direct_gap_over_the_band_gap_in_HLE17_in_eV": 0}, "structure": {"cell": {"a": 13.603, "b": 13.979, "c": 14.227}, "sites": [["Gd", "8b", 0.0995, 0.1719, 0], ["Gd", "8b", 0.1041, 0.1102, 0.4509], ["Gd", "8b", 0.185, 0.1661, 0.718], ["Gd", "8b", 0.1878, 0.3906, 0.4909], ["Ga", "8b", 0.0909, 0.3951, 0.227], ["Sb", "8b", 0.1141, 0.4213, 0.7633], ["S", "4a", 0, 0, 0.0069], ["S", "4a", 0, 0, 0.6359], ["S", "8b", 0.011, 0.1925, 0.8198], ["S", "8b", 0.0697, 0.2536, 0.5747], ["S", "8b", 0.0812, 0.0936, 0.2543], ["S", "8b", 0.0997, 0.4097, 0.935], ["S", "8b", 0.1882, 0.3019, 0.1324], ["S", "8b", 0.1977, 0.4865, 0.3143], ["S", "8b", 0.2451, 0.2326, 0.3861], ["S", "8b", 0.247, 0.0581, 0.0702]], "relaxed_in": "r²SCAN", "starting_structure": "a measured one from the Crystallography Open Database"}, "notes_on_the_results": {"notes": ["Band gap in HLE17, by VASP, on the structure and in the magnetic order that r²SCAN gave: 0.73 eV, direct, at a point near k = (0.33, 0, 0.22). Here k is in the reciprocal axes of the conventional cell.", "Band gap in r²SCAN itself, by our DFT code in the ground state: 2.48 eV, indirect, from a point near k = (0.36, 0.02, 0) to the zone-boundary point k = (0, 0, 1).", "Moments within atomic spheres in HLE17: Gd 6.84 μB (r²SCAN has 6.97)."]}, "run_times": {"this_calculation": ["VASP, HLE17 ground state and band-edge search, including its r²SCAN start (60 atoms, 8 k-points, spin-polarised): 11 h on 60 vCPUs (Intel Xeon)."]}}